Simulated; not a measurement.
{"formula": "Y2Au5Al3", "space_group": "Cmc2_1", "property": "electric field gradients and quadrupole couplings", "method": {"name": "r²SCAN", "program": "dft", "known_error": "These runs use's own PAW data, which differ from the ground state's."}, "notes": ["The gradients are for atoms at rest. Vzz is the tensor's principal value of largest size. A coupling is the size of eQVzz/h, for the isotope's tabulated quadrupole moment Q (Stone, IAEA, INDC(NDS)-0833, 2021). A site's number counts its element's sites in the structure's order.", "Spin–orbit coupling is left out, which can move the gradients at and beside Au. In our tests it moved some heavy elements' by next to nothing, and Bi's in Bi₂Se₃ by over half."], "caution": "Some of these results are doubtful; see the notes after them.", "structure": {"cell": {"a": 4.439, "b": 24.645, "c": 7.014}, "sites": [["Y", "4a", 0, 0.0185, 0], ["Y", "4a", 0, 0.3231, 0.0093], ["Au", "4a", 0, 0.1074, 0.3031], ["Au", "4a", 0, 0.1985, 0.8244], ["Au", "4a", 0, 0.2191, 0.2381], ["Au", "4a", 0, 0.3811, 0.5069], ["Au", "4a", 0, 0.4528, 0.1937], ["Al", "4a", 0, 0.1025, 0.679], ["Al", "4a", 0, 0.2763, 0.539], ["Al", "4a", 0, 0.4452, 0.8104]], "relaxed_in": "r²SCAN", "starting_structure": "a calculated one from the Alexandria database"}, "values": {"sites": {"Y1": {"Vzz_1e21_V_per_m2": 4.81, "asymmetry": 0.78}, "Y2": {"Vzz_1e21_V_per_m2": 4.23, "asymmetry": 0.87}, "Au1": {"Vzz_1e21_V_per_m2": 17.6, "asymmetry": 0.49, "Vzz_axis": "at 81° to its shortest bond (to Al)", "isotope": "197Au", "quadrupole_coupling_size_MHz": 233, "highest_NQR_line_MHz": 121}, "Au2": {"Vzz_1e21_V_per_m2": -14.4, "asymmetry": 0.14, "Vzz_axis": "at 24° to its shortest bond (to Al)", "isotope": "197Au", "quadrupole_coupling_size_MHz": 191, "highest_NQR_line_MHz": 95.8}, "Au3": {"Vzz_1e21_V_per_m2": -10.1, "asymmetry": 0.78, "Vzz_axis": "at 56° to its shortest bond (to Al)", "isotope": "197Au", "quadrupole_coupling_size_MHz": 133, "highest_NQR_line_MHz": 72.9}, "Au4": {"Vzz_1e21_V_per_m2": -12.6, "asymmetry": 0.64, "Vzz_axis": "at 65° to its shortest bond (to Al)", "isotope": "197Au", "quadrupole_coupling_size_MHz": 167, "highest_NQR_line_MHz": 89.1}, "Au5": {"Vzz_1e21_V_per_m2": -14.7, "asymmetry": 0.97, "Vzz_axis": "along a", "isotope": "197Au", "quadrupole_coupling_size_MHz": 194, "highest_NQR_line_MHz": 111}, "Al1": {"Vzz_1e21_V_per_m2": 2.88, "asymmetry": 0.67, "isotope": "27Al", "quadrupole_coupling_size_MHz": 10.2, "highest_NQR_line_MHz": 2.85}, "Al2": {"Vzz_1e21_V_per_m2": -1.13, "asymmetry": 0.74, "isotope": "27Al", "quadrupole_coupling_size_MHz": 4.01, "highest_NQR_line_MHz": 1.11}, "Al3": {"Vzz_1e21_V_per_m2": 1.12, "asymmetry": 0.17, "isotope": "27Al", "quadrupole_coupling_size_MHz": 3.97, "highest_NQR_line_MHz": 1.19}}}, "ground_state": {"method": "r²SCAN", "program": "dft", "energy_above_hull_meV_per_atom": 59, "magnetic_order": "none"}, "notes_on_the_results": {"notes": ["By Löwdin's projections in the DFT code, Au1's d orbitals hold 9.59 electrons, and dxy + dx²−y² − (dxz + dyz)/2 − dz² is −0.03, with z along the axis of Vzz; Au2's d orbitals hold 9.62 electrons, and dxy + dx²−y² − (dxz + dyz)/2 − dz² is +0.03, with z along the axis of Vzz; Au5's d orbitals hold 9.53 electrons, and dxy + dx²−y² − (dxz + dyz)/2 − dz² is +0.03, with z along the axis of Vzz. These counts move charge from anions to cations, so they compare only between sites with like neighbours, and to about 0.03 electron. A positive imbalance makes Vzz more positive, but uneven p orbitals, which aren't counted, often outweigh it.", "The gradient at Au1, Au2, Au3, Au4 and Au5 is less sure than the known error says. Those of linear gold(I) were 11 to 38% too small, and those of square-planar gold(III) up to 1.9 mm/s off, most of all where the measured one is near zero.", "At Y1, Y2, Al1, Al2 and Al3, a coarser mesh of k-points may change the gradient by up to a quarter, or by 0.04 × 10²¹ V/m² where it is small.", "Where the asymmetry is near 1, Vzz's sign and axis say little.", "The remaining notes are on the crystal's structure and ground state.", "Started from a learned potential's guess instead, DFT relaxes the crystal into another form, with space group Cmc2_1 and 19.28 Å³ per atom, which is 6 meV per atom lower, and which the energy above the hull doesn't count."]}, "run_times": {"this_property": ["r²SCAN single point with electric field gradients (20 atoms, 560 k-points): 6.3 min on 4 vCPUs (Intel Xeon).", "r²SCAN single point with electric field gradients on a coarser k-mesh as a check (20 atoms, 288 k-points): 78 s on 4 vCPUs (Intel Xeon).", "r²SCAN single point (20 atoms, 288 k-points): 63 s on 16 vCPUs (Intel Xeon).", "Together these used 47 vCPU-minutes."]}}